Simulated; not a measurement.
{"formula": "V4Ga5Al", "space_group": "P4/m", "property": "plasma frequency and Fermi velocity", "method": {"name": "r²SCAN", "program": "The DFT code and BoltzTraP2 26.3.1", "known_error": "In our tests on 28 metals, its plasma frequencies missed the measured ones by 13% in the median and were mostly too high, most of all in the magnets Fe and FeSn, at 1.7 and 2.6 times the measured."}, "notes": ["BoltzTraP2 interpolated the bands from 713 irreducible k-points. The sums over the Fermi surface are at 300 K, without spin–orbit coupling. The plasma frequency is Drude's, unscreened. All electrons are taken to have one mean free path λ, which isn't calculated. Correlations that make electrons heavier are left out.", "These are the figures of the magnetic order that is given, and can change much with that order."], "caution": "The crystal's structure or ground state is in some doubt; see the notes after the results.", "structure": {"cell": {"a": 5.972, "c": 4.026}, "sites": [["V", "4j", 0.1993, 0.3771, 0], ["Ga", "1a", 0, 0, 0], ["Ga", "4k", 0.1063, 0.6834, 0.5], ["Al", "1d", 0.5, 0.5, 0.5]], "relaxed_in": "r²SCAN", "starting_structure": "a calculated one from the Open Quantum Materials Database"}, "values": {"plasma_frequency_eV": 2.75, "rms_fermi_velocity_1e5_m_per_s": 2.95, "resistivity_times_mean_free_path_1e-16_ohm_m2": 21.1, "lowest_plasma_frequency_eV": 2.48, "highest_plasma_frequency_eV": 3.22, "resistivity_times_mean_free_path_along_best_axis_1e-16_ohm_m2": 15.7, "resistivity_times_mean_free_path_along_worst_axis_1e-16_ohm_m2": 25.5}, "ground_state": {"method": "r²SCAN", "program": "dft", "energy_above_hull_meV_per_atom": 64, "magnetic_order": "antiferromagnetic"}, "notes_on_the_results": {"notes": ["The plasma frequency is 2.48 eV in the ab plane and 3.22 along c, with a root mean square of 2.75. On their own k-mesh, these sums have 0.48 states per eV and atom at the Fermi level.", "The resistivity times λ is 25.5 × 10⁻¹⁶ Ω m² in the ab plane and 15.7 along c, with a harmonic mean of 21.1.", "The remaining notes are on the crystal's structure and ground state.", "Only some starts reach its moments, and DFT often gives such a metal moments that the real one lacks, so this one's may not be real."]}, "run_times": {"this_property": ["r²SCAN single point with band energies, 8 runs (20 atoms, 300 k-points, spin-polarised): from 27 s (bands at 44 k-points) to 1.7 min (bands at 320 k-points) on 16 vCPUs, summing to 8.5 min.", "BoltzTraP2, band interpolation and Boltzmann transport, 4 runs (20 atoms, 18 bands): from 5 s (44 irreducible k-points) to 7 s (713 irreducible k-points) on 4 vCPUs (Intel Xeon), summing to 22 s.", "Together these used 2.3 vCPU-hours."]}}